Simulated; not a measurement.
{"formula": "Sr2RhO4", "space_group": "I4/mmm", "property": "Bader charges", "method": {"name": "r²SCAN, with Bader's analysis of the density", "program": "our DFT code", "known_error": "In our tests on over 100 crystals, our DFT code's and VASP's mean charges of an element differed by 0.01 e in the median, and by about 0.3 e at most, in perchlorates, where our DFT code's match a calculation with all the electrons."}, "notes": ["Sites are numbered by element in the order of the structure's list, and are given only where an element's atoms differ by 0.05 e or more.", "A Bader charge is not an oxidation state: in a salt it's usually smaller, and in an alloy it also counts how the atoms share the space.", "Our own script averages the atoms' charges, and gives any maximum of the density on a bond between two like atoms of a non-metal or metalloid to those atoms.", "Electrons between the atoms, as in an electride, count as an atom's unless the density has a maximum there.", "The remaining notes are on the crystal's structure and ground state.", "A real form can lie above another if it is made at high pressure or temperature. DFT can also misrank two forms, as r²SCAN puts rutile above anatase, and hcp Co above bcc.", "Without a U, r²SCAN can turn an insulating oxide or halide with moments into a metal.", "r²SCAN can give a metal moments that are too large, or that the real one lacks, and can choose the wrong order."], "caution": "The crystal's structure or ground state is in some doubt; see the notes after the results.", "structure": {"cell": {"a": 3.889, "c": 12.643}, "sites": [["Sr", "4e", 0, 0, 0.3545], ["Rh", "2a", 0, 0, 0], ["O", "4c", 0, 0.5, 0], ["O", "4e", 0, 0, 0.162]], "relaxed_in": "r²SCAN", "starting_structure": "a calculated one from the Materials Project"}, "values": {"mean_charges_e": {"Sr": 1.6, "Rh": 1.62, "O": -1.21}, "charges_of_unlike_sites_e": {"O1": -1.11, "O2": -1.3}, "mean_basin_volumes_Å3": {"Sr": 16.3, "Rh": 10.2, "O": 13.2}}, "ground_state": {"method": "r²SCAN", "program": "our DFT code", "energy_above_hull_meV_per_atom": 12, "magnetic_order": "ferromagnetic", "kind_of_order_is_decided_in_this_method": false}, "notes_on_the_results": {"notes": ["The remaining notes are on the crystal's structure and ground state.", "The crystal lies 12 meV per atom above another structure of this formula, one from the Materials Project in space group I4_1/acd.", "The magnetic order is undecided, since the lowest states are too close to rank with confidence.", "The ground state leaves out spin–orbit coupling, which is strong on Rh, and can change or remove the moments, and with them the order and any gap."]}, "run_times": {"this_property": ["Our DFT code, r²SCAN single point with Bader charges (7 atoms, 972 k-points, spin-polarised): 24 s on 4 vCPUs (AMD EPYC)."]}}